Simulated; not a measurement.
{"formula": "Sr4CaMn2O6S2", "space_group": "P-4m2", "property": "vacancy", "of": {"defect": "S vacancy", "charge": 0}, "method": {"name": "r²SCAN supercell, relaxed in a fixed cell", "program": "dft", "known_error": "In 25 pure metals the vacancy's energy was 0.3 eV from the measured one on average and up to 1.1 eV off; no alloy or metallic compound was checked, and of magnetic compounds only two oxides, whose O vacancies were 0.3 and 0.9 eV too high."}, "notes": ["It is in a ferromagnetic supercell of 75 atoms that repeats every 8.6 Å.", "In the compound the chemical potential of S is at most its element's, and wherever it is lower, the vacancy costs less by as much.", "The remaining notes are on the crystal's structure and ground state.", "Without a U, r²SCAN can turn an insulating oxide or halide with moments into a metal.", "r²SCAN can give a metal moments that are too large, or that the real one lacks, and can choose the wrong order."], "caution": "The crystal's structure or ground state is in some doubt; see the notes after the results.", "structure": {"cell": {"a": 3.86, "c": 16.893}, "sites": [["Sr", "2g", 0, 0.5, 0.2041], ["Sr", "2g", 0, 0.5, 0.4199], ["Ca", "1a", 0, 0, 0], ["Mn", "2g", 0, 0.5, 0.6821], ["O", "2e", 0, 0, 0.3015], ["O", "2f", 0.5, 0.5, 0.3017], ["O", "2g", 0, 0.5, 0.5652], ["S", "2g", 0, 0.5, 0.8882]], "relaxed_in": "r²SCAN", "starting_structure": "a calculated one from the Materials Project"}, "values": {"formation_energy_with_its_atom_put_in_its_element_eV": 4.01, "the_same_with_no_atom_moved_eV": 4.42, "element_as": "orthorhombic S₈ (space group Fddd)", "change_of_net_moment_muB": 0.0}, "ground_state": {"method": "r²SCAN", "program": "dft", "energy_above_hull_meV_per_atom": 93, "magnetic_order": "ferromagnetic", "kind_of_order_is_decided_in_this_method": false}, "notes_on_the_results": {"notes": ["Relaxing moves the nearest atoms: 2 Ca by under 0.01 Å; 4 Sr by 0.07 Å outwards.", "A learned potential (PET-OMat) gave DFT its first guess, and found no other low minimum by pushing the atoms around this vacancy.", "The remaining notes are on the crystal's structure and ground state.", "The magnetic order is undecided, since the lowest states are too close to rank with confidence.", "The ground state's Fermi level lies about 0.8 eV above a gap of about 0.4 eV, with 2 electrons between them for every 15 atoms."]}, "run_times": {"this_property": ["The learned potential PET-OMat, relaxations of a supercell with a vacancy (74 atoms, 1 defect position): 32 s on 16 vCPUs (Intel Xeon).", "r²SCAN relaxation in a fixed cell, 2 runs (16 k-points, spin-polarised, 5 steps): 2.6 min (75 atoms) and 3.0 min (74 atoms) on 16 vCPUs (AMD EPYC).", "r²SCAN single point, 3 runs (spin-polarised): from 82 s (74 atoms, 16 k-points) to 14 min (74 atoms, 140 k-points) on 16 vCPUs (AMD EPYC), summing to 17 min.", "r²SCAN single point (15 atoms, 80 k-points, spin-polarised): 65 s on 4 vCPUs (Intel Xeon).", "Together these used 6.4 vCPU-hours.", "Its runs, timed or not, include those on the perfect crystal, but not any shared ones behind its element's energy."]}}